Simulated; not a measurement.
{"material": "amorphous SiO₂/largely crystalline HfO₂ with an oxide layer of 50% Nd and 50% Sc", "family": "dipole layers between amorphous silica and largely crystalline hafnia", "design": {"dopant": "Sc", "codopant": "Nd", "share": 50}, "added_cations_1e14_per_cm2": {"Nd": 3.63, "Sc": 3.63}, "method": "Learned potentials made this structure. NEP89 quenched the two films, and PET-MAD relaxed them, and then, with every mass set to 25 u, melted the middle of the stack at 5000 K, held it at 3200 K for 4.5 ps, cooled it to 1400 K in 9 ps and then to 100 K, and relaxed it. r²SCAN in our DFT code at 500 eV (PAW, Γ point, dipole correction) then relaxed it for up to 12 steps, towards 0.12 eV/Å. Atoms tagged 0 stayed where the potentials put them, and those tagged 2 moved as one body. The undoped stacks' and crystalline oxides' values were calculated beforehand in our DFT code, with the same PAW files. A threshold shift is the vacuum step of a blank, which is the same stack with a layer of HfO₂, less this stack's. The learned potential is poor for open 4f shells, so it melted La in place of Nd, and only the DFT relaxation tells the two apart. There Nd is trivalent, with its 4f electrons held in the core, so their levels are left out of the gap.", "check_against_measurements": "This method missed its check: for six elements, differences between mean shifts were 0.32 V off, where 0.25 was allowed and predicting no change gives 0.44. That supports a large change's direction, and not its size. The other quantities are unchecked. No measured shift was compared for Nd. Measured with Sc alone, in other stacks: −0.05 V for a whole film of its oxide, with fixed charge taken out (Adachi et al., ECS Transactions 11(4), 157, 2007).", "limits": "There is no silicon channel, gate metal or fixed charge, and the layer was put at the interface by hand. The potentials have no explicit long-range electrostatics. PET-MAD's energies favour large dipoles more than r²SCAN's do, so it probably exaggerates differences between layers. The slab's free faces can set its gap. The melt's height is fixed by an assumed volume for each oxide, which the added thickness mostly repeats.", "note": "This is one small glass. Its step scatters from glass to glass by 0.6 to 1.2 V, depending on the layer, so only the mean of many is a prediction. A state's shares are as our DFT code divides it among the atoms, and another division would give other shares.", "caution": "Some of these results are doubtful; see the notes after them.", "zero_of_the_shifts": "The blank only adds HfO₂ to HfO₂, which should shift nothing, yet its vacuum step lies 0.26 ± 0.05 V from that of the stack with no layer, for an unknown cause. So the zero of these shifts is unsure by about that much, and those from the blank were mostly more negative than the measured ones.", "threshold_shift_of_all_cells_V": {"mean": -0.433, "standard_error": 0.063, "cells": 128, "mean_from_the_stack_with_no_layer": -0.168}, "r2SCAN": {"vacuum_step_hafnia_less_silica_eV": -0.274, "slab_gap_eV": 4.069, "highest_filled_state_shares": {"O": 0.95, "Si": 0.0, "Hf": 0.04, "Nd": 0.0, "Sc": 0.0}, "lowest_empty_state_shares": {"O": 0.42, "Si": 0.02, "Hf": 0.46, "Nd": 0.03, "Sc": 0.07}, "threshold_shift_V": -1.144, "largest_force_left_eV_per_angstrom": 0.092, "dopants": {"Nd": {"effective_coordination_number": 6.27, "oxygen_bond_angstrom": 2.43, "share_of_its_oxygens_on_Si": 0.33, "share_of_its_oxygens_on_Hf": 0.62}, "Sc": {"effective_coordination_number": 4.68, "oxygen_bond_angstrom": 2.082, "share_of_its_oxygens_on_Si": 0.41, "share_of_its_oxygens_on_Hf": 0.47}}, "Si_O_Si_bridges": 42, "oxygens_on_one_Si": 11, "O_O_bonds": 0}, "structure_from_the_learned_potentials": {"cell_angstrom": [10.5, 10.5, 29.0], "elements": "O O O O O O Si O O O O O Si Si O O Si O O Si O O Si Si O O O Si O Si Si O O O O O Si O O O Si O O Si Si Si O Si Si Si Si Si O O Si Si O O O O O Si O O Si O O O O O O O Hf O Hf Hf O Hf Hf Hf O Hf O O O O O O O Hf Hf O Hf Hf O O O O Hf O O O Hf O O O O Hf O O O O O Hf O O O Hf Hf Hf O Hf O O O Hf Hf O O O O O O O O O O Hf Hf O O O Hf O Nd O O Sc O O O Sc O O Sc Nd O O Nd Sc Nd O O O", "tags": "11011101000011110100001111110101011001101010001011111001111110011000000121112121222212212121211121221121211211122111211112222122112212222121112211111111111111111111", "positions_angstrom": [[6.126, 3.343, 11.081], [3.371, 7.879, 11.545], [5.738, 10.232, 6.258], [4.741, 7.486, 14.002], [1.696, 2.141, 12.387], [2.766, 10.046, 12.798], [6.43, 6.566, 7.487], [1.678, 1.071, 14.866], [1.25, 0.537, 7.371], [0.655, 1.933, 5.251], [3.642, 8.702, 6.696], [6.142, 5.999, 9.008], [3.318, 2.223, 12.166], [5.246, 7.0, 9.968], [10.059, 1.322, 9.058], [6.598, 0.584, 10.776], [0.728, 7.141, 7.888], [2.254, 1.943, 9.347], [9.621, 7.134, 5.341], [8.644, 1.46, 8.226], [10.139, 5.967, 7.645], [3.02, 0.403, 5.578], [5.152, 4.362, 11.851], [9.843, 9.36, 12.247], [7.261, 6.913, 13.008], [8.523, 9.431, 11.298], [1.525, 6.053, 11.96], [0.792, 1.396, 13.515], [0.461, 9.756, 5.146], [6.218, 8.068, 13.716], [0.999, 1.764, 8.408], [7.751, 3.281, 14.53], [2.16, 6.698, 7.235], [0.888, 7.133, 9.498], [6.132, 8.346, 10.369], [4.944, 6.432, 6.772], [1.363, 0.512, 5.755], [7.736, 2.365, 9.252], [6.167, 9.332, 12.7], [7.773, 0.113, 8.0], [3.319, 0.732, 9.572], [8.379, 9.39, 5.829], [7.708, 0.695, 13.923], [7.14, 9.61, 6.886], [4.124, 10.233, 6.636], [3.674, 7.267, 7.407], [5.244, 4.714, 13.419], [10.28, 2.947, 6.236], [0.581, 6.917, 11.053], [8.917, 6.855, 12.936], [2.467, 9.164, 11.508], [7.179, 2.129, 10.758], [9.971, 2.267, 13.946], [0.056, 8.493, 7.292], [9.87, 8.713, 5.839], [6.858, 9.551, 11.244], [9.493, 8.32, 13.428], [0.753, 8.621, 11.533], [3.619, 3.782, 11.726], [9.494, 6.691, 11.403], [8.281, 2.319, 11.929], [9.252, 5.818, 6.289], [8.962, 2.128, 6.774], [4.968, 5.902, 11.195], [8.32, 2.111, 13.55], [9.746, 4.379, 5.645], [3.961, 7.389, 9.002], [6.796, 8.162, 7.55], [7.65, 5.815, 6.694], [4.055, 0.388, 8.129], [0.745, 3.134, 7.551], [2.532, 9.902, 10.068], [5.198, 6.637, 22.324], [6.905, 4.352, 17.979], [3.514, 0.046, 14.615], [8.537, 5.536, 18.436], [5.197, 2.753, 23.797], [6.929, 8.32, 19.664], [3.447, 4.049, 23.427], [8.65, 0.387, 18.497], [1.698, 2.754, 23.8], [6.948, 9.3, 23.425], [10.448, 0.27, 22.039], [6.947, 2.8, 21.843], [6.938, 8.393, 15.11], [5.2, 8.005, 23.795], [5.197, 10.446, 23.849], [3.629, 1.752, 17.988], [3.445, 2.798, 21.842], [1.788, 5.606, 18.564], [3.447, 9.3, 23.425], [3.693, 9.581, 18.098], [6.945, 4.049, 23.427], [0.004, 3.067, 19.798], [6.944, 9.665, 18.001], [1.772, 4.164, 20.048], [3.447, 0.272, 22.036], [10.325, 1.831, 18.2], [8.695, 6.636, 22.325], [10.451, 8.05, 21.839], [1.737, 9.398, 19.818], [8.707, 1.646, 20.203], [10.448, 9.297, 23.426], [1.707, 1.677, 20.139], [3.448, 5.522, 22.038], [1.355, 6.672, 16.85], [8.604, 4.135, 19.912], [1.697, 6.636, 22.323], [8.672, 0.744, 16.478], [1.137, 3.917, 15.725], [5.202, 6.904, 20.163], [8.698, 8.004, 23.796], [8.697, 10.446, 23.854], [6.887, 3.014, 19.718], [6.916, 1.667, 18.266], [5.279, 9.476, 19.977], [10.448, 2.797, 21.845], [5.209, 0.4, 18.405], [10.426, 8.47, 19.81], [3.398, 2.919, 19.672], [8.61, 9.457, 20.066], [5.198, 1.386, 22.325], [3.448, 8.049, 21.84], [1.697, 5.195, 23.85], [5.197, 5.196, 23.852], [5.199, 5.611, 18.418], [1.697, 1.386, 22.327], [8.699, 2.755, 23.8], [6.897, 6.866, 18.216], [3.546, 6.946, 18.204], [8.694, 5.195, 23.853], [6.946, 5.522, 22.038], [1.557, 6.915, 20.076], [6.951, 8.05, 21.84], [1.697, 8.004, 23.794], [6.95, 0.274, 22.037], [1.698, 10.445, 23.853], [3.52, 8.368, 19.712], [10.446, 4.05, 23.429], [4.886, 5.6, 16.307], [5.134, 1.615, 20.16], [8.925, 6.926, 19.934], [8.699, 1.387, 22.328], [10.445, 5.522, 22.039], [1.701, 0.198, 17.82], [5.145, 4.151, 19.844], [2.561, 5.922, 14.623], [3.296, 7.24, 16.06], [9.437, 5.753, 13.938], [0.014, 0.191, 12.744], [5.108, 0.351, 15.873], [7.1, 10.35, 15.637], [3.977, 1.937, 13.625], [3.325, 4.365, 18.015], [3.394, 6.324, 12.789], [6.981, 5.398, 15.154], [10.482, 4.648, 18.359], [2.732, 9.079, 15.638], [3.415, 3.776, 15.578], [0.512, 5.726, 15.312], [9.552, 2.934, 16.289], [8.992, 5.399, 16.448], [3.992, 1.315, 10.947], [10.2, 9.486, 18.097]]}, "structure_after_r2SCAN": {"cell_angstrom": [10.5, 10.5, 29.0], "elements": "O O O O O O Si O O O O O Si Si O O Si O O Si O O Si Si O O O Si O Si Si O O O O O Si O O O Si O O Si Si Si O Si Si Si Si Si O O Si Si O O O O O Si O O Si O O O O O O O Hf O Hf Hf O Hf Hf Hf O Hf O O O O O O O Hf Hf O Hf Hf O O O O Hf O O O Hf O O O O Hf O O O O O Hf O O O Hf Hf Hf O Hf O O O Hf Hf O O O O O O O O O O Hf Hf O O O Hf O Nd O O Sc O O O Sc O O Sc Nd O O Nd Sc Nd O O O", "tags": "11011101000011110100001111110101011001101010001011111001111110011000000121112121222212212121211121221121211211122111211112222122112212222121112211111111111111111111", "positions_angstrom": [[6.032, 3.299, 10.913], [3.275, 7.793, 11.413], [5.738, 10.232, 6.258], [4.67, 7.411, 13.835], [1.739, 2.061, 12.275], [2.79, 9.978, 12.668], [6.43, 6.566, 7.487], [1.654, 0.934, 14.73], [1.25, 0.537, 7.371], [0.655, 1.933, 5.251], [3.642, 8.702, 6.696], [6.142, 5.999, 9.008], [3.356, 2.154, 12.129], [5.229, 6.984, 9.97], [10.058, 1.324, 9.053], [6.59, 0.564, 10.766], [0.728, 7.141, 7.888], [2.261, 1.951, 9.331], [9.621, 7.134, 5.341], [8.644, 1.46, 8.226], [10.139, 5.967, 7.645], [3.02, 0.403, 5.578], [5.188, 4.32, 11.812], [9.796, 9.306, 12.145], [7.196, 6.751, 12.747], [8.516, 9.392, 11.148], [1.437, 5.96, 11.941], [0.826, 1.291, 13.375], [0.461, 9.756, 5.146], [6.192, 7.838, 13.569], [0.999, 1.764, 8.408], [7.815, 3.04, 14.534], [2.16, 6.698, 7.235], [0.93, 7.102, 9.476], [6.088, 8.341, 10.356], [4.944, 6.432, 6.772], [1.363, 0.512, 5.755], [7.713, 2.367, 9.199], [6.228, 9.227, 12.701], [7.773, 0.113, 8.0], [3.302, 0.72, 9.551], [8.379, 9.39, 5.829], [7.844, 0.53, 13.611], [7.14, 9.61, 6.886], [4.124, 10.233, 6.636], [3.674, 7.267, 7.407], [5.444, 4.557, 13.364], [10.28, 2.947, 6.236], [0.55, 6.853, 11.006], [8.846, 6.775, 12.786], [2.407, 9.098, 11.404], [7.135, 2.119, 10.691], [10.018, 2.196, 13.748], [0.056, 8.493, 7.292], [9.87, 8.713, 5.839], [6.86, 9.526, 11.226], [9.388, 8.256, 13.292], [0.719, 8.542, 11.474], [3.631, 3.752, 11.808], [9.459, 6.627, 11.267], [8.231, 2.41, 11.84], [9.252, 5.818, 6.289], [8.962, 2.128, 6.774], [4.93, 5.853, 11.165], [8.363, 2.017, 13.416], [9.746, 4.379, 5.645], [3.961, 7.389, 9.002], [6.796, 8.162, 7.55], [7.65, 5.815, 6.694], [4.055, 0.388, 8.129], [0.745, 3.134, 7.551], [2.469, 9.902, 10.001], [5.282, 5.982, 21.966], [7.013, 3.765, 17.679], [3.496, -0.142, 14.506], [8.623, 4.928, 18.217], [5.281, 2.098, 23.439], [7.042, 7.733, 19.316], [3.531, 3.394, 23.069], [8.755, -0.218, 18.12], [1.782, 2.099, 23.442], [7.033, 8.645, 23.067], [10.532, -0.385, 21.681], [7.031, 2.144, 21.485], [7.003, 7.986, 14.942], [5.284, 7.35, 23.437], [5.281, 9.791, 23.491], [3.659, 1.019, 17.678], [3.529, 2.144, 21.484], [1.873, 4.954, 18.218], [3.532, 8.645, 23.067], [3.829, 8.741, 17.599], [7.029, 3.394, 23.069], [0.104, 2.429, 19.47], [7.073, 9.068, 17.662], [1.897, 3.521, 19.683], [3.532, -0.384, 21.677], [10.464, 1.246, 17.843], [8.779, 5.981, 21.967], [10.535, 7.395, 21.481], [1.855, 8.751, 19.457], [8.786, 1.001, 19.819], [10.532, 8.642, 23.068], [1.787, 1.024, 19.786], [3.533, 4.867, 21.68], [1.342, 6.398, 16.772], [8.684, 3.482, 19.625], [1.781, 5.98, 21.965], [8.81, 0.286, 16.131], [1.224, 3.745, 15.52], [5.322, 6.282, 19.814], [8.782, 7.35, 23.438], [8.781, 9.791, 23.496], [6.958, 2.36, 19.359], [6.949, 1.049, 17.87], [5.345, 8.855, 19.588], [10.532, 2.142, 21.487], [5.292, -0.256, 17.989], [10.535, 7.824, 19.45], [3.505, 2.26, 19.311], [8.723, 8.829, 19.72], [5.283, 0.731, 21.966], [3.533, 7.394, 21.482], [1.781, 4.54, 23.492], [5.281, 4.54, 23.494], [5.299, 5.004, 18.121], [1.781, 0.731, 21.969], [8.783, 2.1, 23.442], [7.015, 6.272, 17.864], [3.582, 6.25, 17.986], [8.778, 4.54, 23.495], [7.03, 4.867, 21.679], [1.6, 6.243, 19.752], [7.035, 7.395, 21.482], [1.781, 7.349, 23.436], [7.034, -0.381, 21.679], [1.782, 9.79, 23.494], [3.627, 7.724, 19.39], [10.53, 3.394, 23.071], [5.019, 5.272, 16.063], [5.224, 0.968, 19.789], [8.982, 6.31, 19.659], [8.783, 0.732, 21.97], [10.529, 4.867, 21.681], [1.758, -0.4, 17.58], [5.218, 3.504, 19.508], [2.594, 5.818, 14.518], [3.281, 7.142, 16.058], [9.363, 5.7, 13.816], [0.053, 0.111, 12.576], [5.21, -0.139, 15.62], [7.245, 10.022, 15.265], [4.0, 1.814, 13.582], [3.451, 3.728, 17.616], [3.316, 6.265, 12.687], [7.147, 5.225, 15.074], [10.545, 4.006, 18.072], [2.548, 8.926, 15.418], [3.526, 3.704, 15.201], [0.516, 5.524, 15.161], [9.756, 2.578, 16.083], [9.159, 4.973, 16.252], [4.023, 1.286, 10.895], [10.281, 8.898, 17.765]]}, "notes_on_the_results": {"known_limit": "Where our DFT code holds a lanthanide's 4f shell in the core, it uses pslibrary's PAW files with an added f projector. That projector was set by agreement with VASP, so a repeat in VASP isn't wholly independent. "}, "run_times": ["melt and quench of 2 cells with the learned potential PET-MAD, 64 runs (164 atoms): 2,202 to 6,378 s each on 4 vCPUs (AMD EPYC, Intel Xeon).", "r²SCAN relaxation in our DFT code, 128 runs (164 atoms): 132 to 704 s each on 16 vCPUs (AMD EPYC, Intel Xeon).", "HSE06 single point in our DFT code, 4 runs (164 atoms): 435 to 778 s each on 16 vCPUs (AMD EPYC)."]}